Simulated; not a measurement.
{"formula": "Sr3SiO", "space_group": "Pnma", "property": "point defect", "of": {"defect": "Cl on O's site"}, "method": {"name": "r²SCAN+rVV10 supercell at one k-point, searched from several starting structures in PBEsol, relaxed in VASP, given its energies by single points in our DFT code, corrected for its size, and set against HSE06's band edges", "program": "VASP 6.6.1 for the supercells' structures, with our DFT code for their energies, our DFT code for the band edges and the permittivity, and pydefect 0.10.1 for the correction", "known_error": "Twenty donors' levels were 0.15 eV from measured ones on average, but the seven deeper than 0.1 eV were 0.4 off and the worst 1.4; formation energies were 0.5 eV off for Schottky and Frenkel pairs, nearly all in halides, and a like calculation of neutral oxygen vacancies was 0.8 eV off. All those tests but the oxygen vacancies' had VASP's energies for the supercells, and not our DFT code's. The cells weren't relaxed again in our DFT code, which would usually change the energies only slightly."}, "notes": ["Charges from +1 to −1 were calculated, in a supercell of 60 atoms whose images lie 10.0 Å apart. There, at one mean-value k-point, away from Γ, VASP relaxed eight defect structures with PBEsol, and then, with r²SCAN+rVV10, the best at each charge that the defect held. A relaxation stops, often at its first step in the second functional, once it is predicted to gain under 4 meV more in the first or 8 meV in the second, and that gain is counted. One that runs out of steps may have up to 50 meV left. The size correction (after Kumagai and Oba) uses a static permittivity of 24 to 28 by axis, from our DFT code's perturbation theory with r²SCAN. That functional gives this crystal a direct gap of only 0.50 eV, so the permittivity is a rough one, from a coarse k-mesh that avoids the points of high symmetry.", "Cl₂ and O₂ are taken as no richer than at 1000 K and 1 bar, and all else is at 0 K.", "Only the nearest neighbours are listed, so longer bonds may be left out."], "caution": "Some of these results are doubtful; see the notes after them.", "structure": {"cell": {"a": 7.099, "b": 10.046, "c": 7.103}, "sites": [["Sr", "4c", 0.0069, 0.25, 0.0559], ["Sr", "8d", 0.2237, 0.0289, 0.7234], ["Si", "4c", 0.4811, 0.25, -0.0042], ["O", "4a", 0, 0, 0]], "relaxed_in": "r²SCAN+rVV10", "starting_structure": "a measured one from the Crystallography Open Database"}, "values": {"host_band_gap_eV": 0.7, "stable_charges": [1, 0], "further_charges_may_be_stable": true, "transition_levels": [{"charges": "+1/0", "above_valence_band_eV": 0.7, "below_conduction_band_eV": 0.01, "kind": "shallow donor"}], "formation_energy_with_fermi_level_at_valence_band_top_eV": {"+1": 0.97, "0": 1.67}, "formation_energy_with_fermi_level_in_mid_gap_eV": 1.33, "growth_for_these_energies": {"favours_the_defect": "most", "chemical_potentials_from_elements_at_0_K_eV": {"Cl": -4.47, "O": -6.2}, "in_equilibrium_with": ["elemental Sr", "solid Sr₂Si from the Materials Project", "solid Sr₄OCl₆ from the Materials Project"]}}, "ground_state": {"method": "r²SCAN+rVV10", "program": "our DFT code", "energy_above_hull_meV_per_atom": 0, "magnetic_order": "none"}, "notes_on_the_results": {"notes": ["Aligned by the mean electrostatic potential, HSE06's valence-band top lies 0.18 eV below r²SCAN+rVV10's, and its conduction-band bottom 0.06 eV above r²SCAN+rVV10's, whose gap is 0.47 eV with the supercell's settings. Unless it is said below, a deep level stays put while those edges move, so its depth changes by that edge's shift.", "The formation energies and levels are from single points in our DFT code with r²SCAN+rVV10, at the same k-point, on the structures that VASP relaxed: the perfect cell's and the defect's at a charge of +1. The elements' energies are our DFT code's too, as the chemical potentials are. The structures, the spins, the orbitals that decide which states count and the band masses are VASP's. So are r²SCAN's own gap and band edges above.", "The level (+1/0) is shallow: no deeper state of its electron was found by a search that began in PBEsol, and a hydrogen-like model with a calculated band mass of 0.23 free-electron masses binds it by under 0.01 eV.", "At a charge of +1, it has 6 Sr at 2.79 Å, where O had 6 Sr at 2.54 Å.", "At a charge of −1 the extra electrons spread widely from each of the search's usual starting structures that settled in PBEsol, whose conduction band lies too low. So four distorted starting structures were relaxed again at a k-point where that band lies 0.38 eV higher. None gave a settled structure with those electrons localised in the gap. A DX centre isn't ruled out.", "The remaining notes are on the crystal's structure and ground state.", "In r²SCAN+rVV10, a gap as narrow as this crystal's is often half the real one, or less."]}, "run_times": {"this_property": ["Our DFT code, r²SCAN single point, 2 runs (20 atoms): 13 s (24 k-points) and 24 s (72 k-points) on 4 vCPUs (AMD EPYC).", "Our DFT code, r²SCAN single point with band energies (20 atoms, 54 k-points, bands at 74 k-points): 15 s on 16 vCPUs (AMD EPYC).", "Our DFT code, r²SCAN single point with band energies, 2 runs (20 atoms): 17 s (54 k-points, bands at 5 k-points) and 17 s (32 k-points, bands at 4 k-points) on 4 vCPUs (AMD EPYC).", "Our DFT code, HSE06 single point (20 atoms, 32 k-points): 62 s on 32 vCPUs (AMD EPYC).", "Our DFT code, r²SCAN DFPT permittivity and Born charges with their ground state (20 atoms, 3×3×3 k-mesh): 3.2 min on 16 vCPUs (AMD EPYC).", "Our DFT code, r²SCAN DFPT Γ-point phonons with their ground state (20 atoms, 3×3×3 k-mesh): 28 min on 16 vCPUs (AMD EPYC).", "pydefect, finite-size charge corrections, 7 runs: 2 to 3 s each on 4 vCPUs (AMD EPYC), summing to 20 s.", "Our DFT code, r²SCAN+rVV10 single point, 2 runs (60 atoms, 1 k-point): 27 s (charged cell) and 34 s on 4 vCPUs (Intel Xeon).", "Our DFT code, r²SCAN+rVV10 single point with band energies (20 atoms, 32 k-points, bands at 4 k-points): 36 s on 4 vCPUs (Intel Xeon).", "Its runs, timed or not, include those on the perfect crystal, and any on an element, but not those behind its hull of competing phases."]}}